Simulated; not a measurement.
{"formula": "TaNi2Te3", "space_group": "P2_1/m", "property": "Bader charges", "method": {"name": "r²SCAN+rVV10, with Bader's analysis of the density", "program": "our DFT code", "known_error": "In our tests on over 100 crystals, our DFT code's and VASP's mean charges of an element differed by 0.01 e in the median, and by about 0.3 e at most, in perchlorates, where our DFT code's match a calculation with all the electrons."}, "notes": ["Sites are numbered by element in the order of the structure's list, and are given only where an element's atoms differ by 0.05 e or more.", "A Bader charge is not an oxidation state: in a salt it's usually smaller, and in an alloy it also counts how the atoms share the space.", "Our own script averages the atoms' charges, and gives any maximum of the density on a bond between two like atoms of a non-metal or metalloid to those atoms.", "Electrons between the atoms, as in an electride, count as an atom's unless the density has a maximum there.", "The values leave out spin–orbit coupling."], "structure": {"cell": {"a": 7.618, "b": 3.699, "c": 10.232, "beta": 108.59}, "sites": [["Ni", "2e", 0.0393, 0.25, 0.4325], ["Ni", "2e", 0.5965, 0.25, 0.0918], ["Ta", "2e", 0.2092, 0.25, 0.6995], ["Te", "2e", 0.5779, 0.25, 0.8385], ["Te", "2e", 0.7222, 0.25, 0.4964], ["Te", "2e", 0.948, 0.25, 0.1682]], "relaxed_in": "r²SCAN+rVV10", "starting_structure": "a calculated one from the Materials Project"}, "values": {"mean_charges_e": {"Ni": -0.17, "Ta": 1.37, "Te": -0.35}, "charges_of_unlike_sites_e": {"Ni1": -0.26, "Ni2": -0.07, "Te1": -0.28, "Te2": -0.33, "Te3": -0.42}, "mean_basin_volumes_Å3": {"Ni": 12.9, "Ta": 14.5, "Te": 32.2}}, "ground_state": {"method": "r²SCAN+rVV10", "program": "our DFT code", "energy_above_hull_meV_per_atom": 2, "magnetic_order": "none"}, "run_times": {"this_property": ["Our DFT code, r²SCAN+rVV10 single point with Bader charges (12 atoms, 320 k-points): 23 s on 16 vCPUs (AMD EPYC)."]}}